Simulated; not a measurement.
{"formula": "Sr5Mg19Si12", "space_group": "P-62m", "property": "relaxed structure and formation energy", "method": {"name": "r²SCAN", "program": "dft", "known_error": "On alloys and other crystals with few anions or none in our tests, it missed measured formation enthalpies by 0.05 eV per atom and volumes by 1.5% on average. Its competing phases and elements may have used any of our builds. Put on one zero, their energies agreed within 0.13 meV per atom in nine of ten, but about one magnetic run in fifty ended in another state."}, "notes": ["A learned potential took the relaxation's first steps, and DFT finished it. No distortion of lower symmetry was looked for, except any that an order of spins or orbitals brings, so the crystal may be unstable against one.", "The hull is built from a list of measured and predicted phases of these elements, in the same method. Most of those were relaxed by a learned potential and then loosely by DFT, which in a few left the potential's cell as it was.", "A label such as Sr1 counts that element's sites, in the structure's order.", "The formation energy is relative to fcc Sr (ferromagnetic in r²SCAN, unlike the real metal; the moments lower that metal by about 8 meV per Sr atom), hcp Mg and diamond Si.", "Our list of phases has no other structure of this formula, so none was compared."], "caution": "Some of these results are doubtful; see the notes after them.", "values": {"formation_energy_eV_per_atom": -0.321, "energy_above_hull_meV_per_atom": 0, "cohesive_energy_eV_per_atom": 3.03, "band_gap_eV": 0.0, "states_at_fermi_level_per_eV_per_atom": 0.06, "unenhanced_sommerfeld_coefficient_mJ_per_K2_per_mol_of_atoms": 0.13, "density_g_per_cm3": 2.57, "volume_Å3_per_atom": 22.17, "magnetic_order": "none", "dimensions_of_bonding": 3, "is_polar": false, "nearest_neighbours_Å": {"Mg–Si": 2.55, "Sr–Si": 3.36}, "neighbours": {"Sr1": "6 Si at 3.36 Å and 9 Mg (6 at 3.61 and 3 at 3.67 Å)", "Sr2": "6 Si (2 at 3.40 and 4 at 3.42 Å) and 10 Mg at 3.47 to 3.73 Å", "Mg1": "3 Si at 2.55 Å and 6 Sr at 3.47 Å", "Mg2": "5 Si (1 at 2.75 and 4 at 3.12 Å) and 8 Mg (2 at 3.18, 2 at 3.22 and 4 at 3.33 Å)", "Mg3": "4 Si (2 at 2.68 and 2 at 2.70 Å), 6 Mg (4 at 3.11 and 2 at 3.22 Å) and 2 Sr at 3.61 Å", "Mg4 and Mg5": "4 Si at 2.70 to 2.83 Å, 5 Mg at 3.11 to 3.33 Å and 3 Sr at 3.57 to 3.73 Å", "Si1": "7 Mg (1 at 2.75, 4 at 2.80 and 2 at 2.83 Å) and 2 Sr at 3.40 Å", "Si2": "5 Mg (1 at 2.55, 2 at 2.68 and 2 at 2.74 Å) and 4 Sr at 3.42 Å", "Si3": "7 Mg (5 at 2.70 to 2.75 and 2 at 3.12 Å) and 2 Sr at 3.36 Å"}, "lowest_mixture_of_other_formulas": [{"formula": "Mg2Si", "space_group": "Fm-3m", "share_of_atoms": 0.583, "formation_energy_eV_per_atom": -0.204, "structure_is_from": "the Materials Project"}, {"formula": "SrMgSi", "space_group": "P4/nmm", "share_of_atoms": 0.417, "formation_energy_eV_per_atom": -0.477, "structure_is_by_analogy": true}], "energy_above_that_mixture_meV_per_atom": -3}, "structure": {"cell": {"a": 14.508, "c": 4.379}, "sites": [["Sr", "2c", "1/3", "2/3", 0], ["Sr", "3g", 0.1858, 0, 0.5], ["Mg", "1a", 0, 0, 0], ["Mg", "3f", 0.5546, 0, 0], ["Mg", "3g", 0.7177, 0, 0.5], ["Mg", "6j", 0.1753, 0.8002, 0], ["Mg", "6k", 0.1243, 0.4817, 0.5], ["Si", "3f", 0.365, 0, 0], ["Si", "3f", 0.8246, 0, 0], ["Si", "6k", 0.1678, 0.6858, 0.5]], "relaxed_in": "r²SCAN", "before_relaxation": {"source": "a calculated one from the Open Quantum Materials Database", "space_group": "P-62m", "cell": {"a": 14.547, "c": 4.372}, "sites": [["Sr", "2c", "1/3", "2/3", 0], ["Sr", "3g", 0.1851, 0, 0.5], ["Mg", "1a", 0, 0, 0], ["Mg", "3f", 0.5536, 0, 0], ["Mg", "3g", 0.7167, 0, 0.5], ["Mg", "6j", 0.1749, 0.7994, 0], ["Mg", "6k", 0.1244, 0.4812, 0.5], ["Si", "3f", 0.3635, 0, 0], ["Si", "3f", 0.8245, 0, 0], ["Si", "6k", 0.168, 0.6846, 0.5]]}}, "notes_on_the_results": {"notes": ["The states at the Fermi level are averaged over about 0.1 eV. Its bands overlap so little that this average may be what gives it most of them, so they and the Sommerfeld coefficient are only rough.", "The relaxed crystal is itself among the listed phases, one from OQMD.", "No moments survive from a start with parallel spins.", "It has no gap, as the valence and conduction bands overlap, by at least 0.15 eV.", "Its bands, in r²SCAN, touch or overlap only slightly, and that functional can close a real gap."]}, "run_times": {"relaxation_and_ground_state": ["The learned potential PET-MAD, first guess at the structure, which DFT may not use (36 atoms): 26 s on 4 vCPUs (AMD EPYC).", "r²SCAN single point, 4 runs (36 atoms): from 9 s (72 k-points, light settings) to 27 s (72 k-points, spin-polarised, light settings) on 16 vCPUs (AMD EPYC), summing to 81 s.", "r²SCAN relaxation (36 atoms, 81 k-points, 4 steps): 57 s on 16 vCPUs (Intel Xeon).", "r²SCAN single point with band energies, 3 runs (36 atoms, 81 k-points): from 18 s (bands at 10 k-points) to 64 s (bands at 121 k-points) on 16 vCPUs (AMD EPYC), summing to 1.9 min.", "Together these used 69 vCPU-minutes."]}}